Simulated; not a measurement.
{"formula": "Co2AlSi", "space_group": "P4/mmm", "property": "magnetic ground state among collinear orders", "method": {"name": "r²SCAN", "program": "dft", "known_error": "On metals of V to Ni other than oxides and halides in our tests, it told rightly whether a magnet has a net moment or is an antiferromagnet in 82 of 96, made strong magnets' net moments 14% too large on average, and gave moments to 13 of 22 that have no magnetic order. Its competing phases and elements may have used any of our builds. Put on one zero, their energies agreed within 0.13 meV per atom in nine of ten, but about one magnetic run in fifty ended in another state."}, "notes": ["The moments are spins alone, and a site's is that within a sphere whose radius is about 0.4 of its atom's shortest bond.", "The polarisation is averaged over about 0.1 eV.", "Moments that are too large can reverse the polarisation's sign, as they do in iron.", "r²SCAN puts the magnetic metals Cr, Fe and Co too low in energy beside many of their compounds, so one that has been made can seem unstable, most of all where that element is among its competing phases.", "In our tests r²SCAN made most magnetic metals' net moments too large, a few by over half. A weak moment can be several times too large, and even a large one may not be real."], "caution": "Some of these results are doubtful; see the notes after them.", "values": {"magnetic_order": "ferromagnetic", "kind_of_order_is_decided_in_this_method": true, "net_moment_μB_per_formula_unit": 1.24, "magnetisation_T": 0.33, "site_moments_μB": {"Co": 0.75, "Al": -0.03}, "spin_polarisation_at_fermi_level_percent": 54, "list_of_orders": [{"order": "parallel spins", "energy_meV_per_magnetic_atom": 0}, {"order": "spins opposed in none of the Co–Co pairs at 2.78 Å, half at 2.80 Å and none at 3.93 Å", "energy_meV_per_magnetic_atom": 38}, {"order": "spins opposed in half of the Co–Co pairs at 2.78 Å, none at 2.80 Å and all at 3.93 Å", "energy_meV_per_magnetic_atom": 64}, {"order": "spins opposed in none of the Co–Co pairs at 2.78 Å, all at 2.80 Å and none at 3.93 Å", "energy_meV_per_magnetic_atom": 68}, {"order": "spins opposed in all of the Co–Co pairs at 2.78 Å, none at 2.80 Å and none at 3.93 Å (0.6 μB on Co)", "energy_meV_per_magnetic_atom": 137}]}, "structure": {"cell": {"a": 3.93, "c": 2.801}, "sites": [["Co", "2e", 0, 0.5, 0.5], ["Al", "1a", 0, 0, 0], ["Si", "1c", 0.5, 0.5, 0]], "relaxed_in": "r²SCAN", "starting_structure": "a calculated one from the Alexandria database"}, "ground_state": {"method": "r²SCAN", "program": "dft", "energy_above_hull_meV_per_atom": 9}, "notes_on_the_results": {"notes": ["By their coarse meshes of k-points, the list's energies can be several meV off.", "The crystal lies 9 meV per atom above another structure of this formula, one built by analogy with a form of Fe₂AlSi, in space group Fm-3m.", "This is the lowest state found from 11 collinear starts. The list's distances and energies, per Co, are from rougher runs with fewer k-points, on the structure relaxed from parallel spins. With the two compared states relaxed and with the full k-points, the best other state of short period (spins opposed in half of the pairs at 2.78 Å, none at 2.80 Å and all at 3.93 Å) lies 56 meV per Co higher. An order that turns over less often, as with two layers up and two down, or unevenly, as with one spin in four, lies closer to parallel spins, at +38 meV per Co in the rougher runs, but isn't counted as the best other state. The list leaves out further states, from +84 up."]}}